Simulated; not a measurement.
{"formula": "NbTeSe4", "space_group": "C2/c", "property": "orbital make-up of the electronic states", "method": {"name": "r²SCAN+rVV10, with Löwdin's projections of the states", "program": "our DFT code", "known_error": "In our tests on 61 crystals, our DFT code and VASP agreed within 0.05 eV on a centre and 1 point on a share nine times in ten, but another choice of orbitals often changes a share by 10 to 60% of itself, and typically moves a centre by 0.1 eV, or by 0.3 for an early metal's d and 0.7 for a metal's p."}, "notes": ["Our DFT code projects the states on free atoms' orbitals, made orthogonal by Löwdin's method, and our own script averages over energy, so counts and shares are approximate.", "A shell's centre is the mean energy of the middle 80% of its filled states, over all its element's atoms, and its marks are the means around their 10% and 90% points. Its count includes its share of the bonds, so a formally empty shell has one too.", "Energies are from the Fermi level, and states are counted down to −17 eV. A shell may have gaps between its marks, so its centre is a mean and needn't be a level. Weight in a distant band can pull a mark far out, and the centre too.", "Densities of states are of both spins, and are converged to about 5%, except beside narrow peaks and in dips. Those at the Fermi level are averaged over about 0.1 eV, so beside a steep edge they take in its tail.", "The rest of the states lies in shells that aren't named, such as most elements' outer s, or in no orbital, as between the atoms. Most metals' empty p shells aren't projected on, so their neighbours' counts and shares take in part of that weight.", "These states are calculated without spin–orbit coupling, which would split Se 4p and Te 5p."], "values": {"filled_shells": {"Nb 4d": {"electrons_per_atom": 4.1, "centre_eV": null, "lower_mark_eV": null, "upper_mark_eV": -1.0}, "Te 5s": {"electrons_per_atom": 1.9, "centre_eV": -10.74, "lower_mark_eV": -12.9, "upper_mark_eV": -7.4}, "Te 5p": {"electrons_per_atom": 4.0, "centre_eV": -2.28, "lower_mark_eV": -5.9, "upper_mark_eV": -0.3}, "Se 4p": {"electrons_per_atom": 4.2, "centre_eV": -3.02, "lower_mark_eV": -5.6, "upper_mark_eV": -0.8}}, "states_at_the_fermi_level_per_eV_per_atom": 0.39, "mean_states_per_eV_per_atom_in_ranges_from_the_fermi_level": {"−1.5 to 0 eV": 0.71, "−0.3 to 0 eV": 0.53, "0 to 0.3 eV": 0.31, "0 to 1.5 eV": 0.21}, "shares_at_the_fermi_level_percent": {"Se 4p": 54, "Te 5p": 32, "Nb 4d": 9, "the rest": 4}, "states_at_the_fermi_level_per_eV_per_atom_of_its_element": {"Nb 4d": 0.21, "Te 5s": 0.011, "Te 5p": 0.73, "Se 4p": 0.32}}, "structure": {"cell": {"a": 9.019, "b": 11.196, "c": 6.347, "beta": 109.49}, "sites": [["Nb", "4e", 0, 0.0011, 0.25], ["Te", "4e", 0, 0.4694, 0.25], ["Se", "8f", 0.0681, 0.1799, 0.5327], ["Se", "8f", 0.2164, 0.1009, 0.1034]], "relaxed_in": "r²SCAN+rVV10", "starting_structure": "a calculated one from the Alexandria database"}, "ground_state": {"method": "r²SCAN+rVV10", "program": "our DFT code", "energy_above_hull_meV_per_atom": 70, "magnetic_order": "none"}, "repeats": [{"of": "the analysis of the shells", "report": ["Where the record gives no value, any figure that this repeat has for it isn't a value either.", "Our own script projected VASP's r²SCAN+rVV10 states of our DFT code's structure on free atoms' orbitals, made orthogonal by Löwdin's method, so counts and shares are approximate.", "Filled states per atom, of the shells that this analysis covers, with their centre, and in brackets their mean energies around the 10% and the 90% mark: Nb 4d, 4.1 electrons at −3.07 eV (−9.40 to −1.03); Te 5s, 1.9 electrons at −10.75 eV (−12.91 to −7.48); Te 5p, 4.0 electrons at −2.27 eV (−5.82 to −0.33); Se 4p, 4.2 electrons at −3.02 eV (−5.58 to −0.81).", "Energies are from the Fermi level, and states are counted down to −17 eV. A shell may have gaps between its marks, and a little weight in a distant band can pull either one far out."]}, {"of": "the analysis of the Fermi level", "report": ["Where the record gives no value, any figure that this repeat has for it isn't a value either.", "Our own script projected VASP's r²SCAN+rVV10 states of our DFT code's structure on free atoms' orbitals, made orthogonal by Löwdin's method, so counts and shares are approximate.", "States at the Fermi level, per eV and per atom of each element: Nb 4d 0.213, Te 5s 0.011, Te 5p 0.721 and Se 4p 0.310. So the states there are 9% Nb 4d, 32% Te 5p, 54% Se 4p and 4% in other orbitals.", "All the states, of both spins, per eV and atom: 0.380 at the Fermi level. Below it they average 0.519 over 0.3 eV and 0.705 over 1.5 eV, and above it 0.314 and 0.208.", "Within 1.5 eV of the Fermi level, and averaged over about 0.1 eV, that density is highest (0.98) at the lower end of that range. It is lowest (0.079) at +0.70 eV."]}], "notes_on_the_results": {"notes": ["Part of Nb 4d lies far down, among the s bands, which pull its lower mark down to −9.4 eV, and can pull its centre too, which comes out at −3.08 eV, so neither is given as a value.", "Within 1.5 eV of the Fermi level the density of states, per eV and atom and averaged over about 0.1 eV, is highest (0.98) at the lower end of that range. Within 1.5 eV of the Fermi level it is lowest (0.078) at +0.70 eV."]}, "run_times": {"this_property": ["Our DFT code, r²SCAN+rVV10 single point with density of states (12 atoms, 6×6×6 k-mesh, 1,100-point k-mesh for the density of states): 57 s on 16 vCPUs (AMD EPYC)."]}}